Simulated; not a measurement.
{"formula": "C9H8O4S", "space_group": "P-1", "property": "point defect", "of": {"defect": "O vacancy", "site": ["O", "2i", 0.2356, 0.6136, 0.8922]}, "method": {"name": "DD-RSH-CAM supercell at one k-point, with the atoms held where r²SCAN+rVV10 left them after a search in PBEsol, and corrected for its size", "program": "VASP 6.6.1, with our DFT code for the band gap and the permittivities, and pydefect 0.10.1 for the correction", "known_error": "Seven anion vacancies' levels were 0.2 eV from measured ones on average."}, "notes": ["Only the nearest neighbours are listed, so longer bonds may be left out.", "The remaining notes are on the crystal's structure and ground state.", "In a crystal of molecules, the gap in r²SCAN+rVV10 was typically 35 to 45% narrower than by G₀W₀ in our tests."], "caution": "Some of these results are doubtful; see the notes after them.", "structure": {"cell": {"a": 4.93, "b": 9.193, "c": 10.487, "alpha": 69.69, "beta": 80.23, "gamma": 78.25}, "sites": [["C", "2i", 0.0872, 0.4215, 0.276], ["C", "2i", 0.0892, 0.2974, 0.7901], ["C", "2i", 0.0874, 0.7147, 0.2957], ["C", "2i", 0.0865, 0.4475, 0.8001], ["C", "2i", 0.2469, 0.9794, 0.8264], ["C", "2i", 0.2593, 0.4361, 0.3607], ["C", "2i", 0.2587, 0.584, 0.369], ["C", "2i", 0.2612, 0.4692, 0.8898], ["C", "2i", 0.3555, 0.9956, 0.6797], ["H", "2i", 0.0314, 0.9586, 0.8485], ["H", "2i", 0.0823, 0.3081, 0.2672], ["H", "2i", 0.102, 0.8265, 0.3043], ["H", "2i", 0.3718, 0.8754, 0.8904], ["H", "2i", 0.3023, 0.9407, 0.5266], ["H", "2i", 0.3931, 0.3339, 0.4188], ["H", "2i", 0.3944, 0.6006, 0.4322], ["H", "2i", 0.3697, 0.6166, 0.9539], ["O", "2i", 0.2136, 0.933, 0.6228], ["O", "2i", 0.2356, 0.6136, 0.8922], ["O", "2i", 0.4204, 0.3594, 0.9597], ["O", "2i", 0.4394, 0.9419, 0.3789], ["S", "2i", 0.307, 0.1321, 0.884]], "relaxed_in": "r²SCAN+rVV10", "starting_structure": "a measured one from the Crystallography Open Database"}, "values": {"host_band_gap_eV": 4.93, "stable_charges": [0, -1], "transition_levels": [{"charges": "0/-1", "above_valence_band_eV": 4.19, "below_conduction_band_eV": 0.73}]}, "ground_state": {"method": "r²SCAN+rVV10", "program": "our DFT code", "energy_above_hull_meV_per_atom": 179, "magnetic_order": "none"}, "notes_on_the_results": {"notes": ["Charges from +2 to −2 were calculated, in a supercell of 88 atoms whose images lie 9.5 Å apart. There, at one mean-value k-point, away from Γ, VASP relaxed ten defect structures with PBEsol, and then, with r²SCAN+rVV10, the best at each charge that the defect held. A relaxation stops, often at its first step in the second functional, once it is predicted to gain under 4 meV more in the first or 8 meV in the second, and that gain is counted. One that runs out of steps may have up to 50 meV left. The size correction (after Kumagai and Oba) uses a static permittivity of 2.8 to 4.5 by axis. Of three sites it is on the one that is lowest at a charge of 0, by 0.21 and 0.26 eV in PBEsol. Its other charges were started only there, and on another site its levels may differ. Of the four sites that O has, only three were calculated.", "VASP then ran DD-RSH-CAM on three of the defect's structures and on the perfect cell, with the atoms held. Those are the states that were stable in r²SCAN or might become so, and the hybrid hasn't tested any other charge. The valence-band top is the perfect cell's highest level, moved by r²SCAN's step from its k-point to the true top, and the gap of 4.9 eV is DD-RSH-CAM's by our DFT code. DD-RSH-CAM's share of exact exchange falls from 100% at short range to 34% at long range, which is the inverse of the crystal's electronic permittivity, and is half way between at 0.4 Å.", "As the Fermi level rises through the gap, the defect's charge goes from 0 to −1. (0/−1) lies 4.19 eV above the valence-band top and 0.73 eV below the conduction-band bottom. No positive state was found to be stable in the gap.", "Counting from the valence-band top, the study from r²SCAN+rVV10's energies, in HSE06's gap of 3.3 eV, has (0/−1) at 3.02 eV. That puts (0/−1) 0.31 eV below HSE06's conduction-band bottom.", "At a charge of 0, one H atom nearby moves 1.0 Å, into the empty site, and then has 1 C at 1.10 Å. At a charge of −1, with one unpaired electron and 68% of the atoms' spin on four C and one O, one H atom nearby moves 1.0 Å, into the empty site, and then has 1 C at 1.10 Å.", "At a charge of −1, DD-RSH-CAM leaves a force of 1.5 eV/Å, net of any in the perfect cell, on an atom, so that state might gain up to some tenths of an eV by relaxing.", "In the study in r²SCAN, the last electron at a charge of −1 is bound hardly more deeply, if at all, than one that traps itself in the perfect crystal, which gains 0.32 eV with its self-interaction avoided. So it may belong or pass to the host, and that charge may not be stable. In our tests on nine oxides of Zn, Cd or main-group metals, DD-RSH-CAM's gap was always wider than the measured one, by 0.7 eV on average. So this gap may be too wide, and levels may lie nearer one edge or both than is given.", "The remaining notes are on the crystal's structure and ground state.", "Its volume ends 7% smaller than in the measured structure from which it began. The calculation leaves out thermal and zero-point expansion."]}, "run_times": {"this_property": ["Our DFT code, r²SCAN DFPT permittivity and Born charges with their ground state (44 atoms, 36 k-points, further k-points of its own for the field's response): 31 s on 16 vCPUs (Intel Xeon).", "Our DFT code, RPA@r²SCAN dielectric matrix at one q-point with its ground state (44 atoms, 2 k-points, 1,810 empty bands, 150 eV screening cutoff): 1.7 min on 16 vCPUs (Intel Xeon).", "Our DFT code, DD-RSH-CAM single point (44 atoms, 30 k-points): 4.3 min on 32 vCPUs (Intel Xeon).", "Our DFT code, DD-RSH-CAM's screened stand-in single point with band energies (44 atoms, 30 k-points, bands at 2 k-points): 5.4 min on 32 vCPUs (Intel Xeon).", "Our DFT code, r²SCAN single point, 2 runs (44 atoms): 6 s (24 k-points) and 16 s (96 k-points) on 16 vCPUs (AMD EPYC).", "Our DFT code, r²SCAN single point with band energies, 4 runs (44 atoms): from 10 s (54 k-points, bands at 4 k-points) to 16 s (24 k-points, bands at 46 k-points) on 16 vCPUs, summing to 53 s.", "Our DFT code, HSE06 single point with band energies (44 atoms, 30 k-points, bands at 2 k-points): 2.8 min on 32 vCPUs (Intel Xeon).", "Our DFT code, r²SCAN DFPT Γ-point phonons, permittivity and Born charges with their ground state (44 atoms, 36 k-points, further k-points of its own for the field's response): 2.4 min on 16 vCPUs (Intel Xeon).", "pydefect, finite-size charge corrections, 11 runs: 2 to 4 s each on 4 vCPUs, summing to 27 s.", "Its runs, timed or not, include those on the perfect crystal, and the semilocal search for the defect's structures."]}}